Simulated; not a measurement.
{"reaction": "ScCp2(iPr) → ScCp2 + iPr", "what": "Loss of iPr from bis(cyclopentadienyl)(isopropyl)scandium as a radical, in the gas", "ligands": {"Cp": "cyclopentadienyl", "iPr": "isopropyl"}, "about": "Each species is calculated as one uncharged molecule in vacuum, in its lowest form found, whatever its form in a real solid, liquid or vapour. Molecules are chosen to fill series, and some have never been made.", "series": ["Loss of iPr from MCp2(iPr) as a radical, in the gas", "Loss of X from ScCp2X as a radical, in the gas", "Loss of iPr from Sc(iPr)Z2 as a radical, in the gas"], "method": {"program": "The DFT code, in Gaussian basis sets, with all electrons and scalar relativity (X2C).", "structures": "Shapes, conformers and spins were searched with the learned potential OrbMol-v2. The lowest few of each spin were then relaxed in PBE0-D3(BJ), which also gave the harmonic vibrations. That used x2c-TZVPPall on C and H, and the energies' basis on other atoms.", "energies": "Single points on those structures, each with a search for lower electronic states, in x2c-TZVPPall (quadruple zeta from K on) with added diffuse functions, and with no counterpoise correction. Open shells are unrestricted, and so is a singlet where that lowers it. Each species has the spin that is lowest in ωB97M-V, which is the main method. ωB97M(2) is a double hybrid. Its second-order term can fail badly for a partly filled d shell, above all in the first row.", "CCSD(T)": "On restricted Hartree–Fock orbitals, in x2c-TZVPPall, plus MP2's change on going to x2c-QZVPPall with added diffuse functions. Hf to Hg instead have cc-pwCVTZ-PP and cc-pwCVQZ-PP, with core potentials. The valence is correlated, with any shells just under it, and the rest is frozen. It isn't extrapolated to a complete basis.", "thermal_terms": "An ideal gas at 1 bar, of rigid rotors with PBE0-D3(BJ)'s unscaled harmonic vibrations. The entropy of modes under about 100 cm⁻¹ is damped by Grimme's formula. Only one conformer counts, so entropies and free energies of floppy molecules are rough. All the methods share these terms, and the spin–orbit shift.", "charges_and_bond_orders": "Intrinsic charges and spin populations come from the DFT code's own form of intrinsic atomic orbitals, and bond orders are Wiberg–Mayer indices in similar orbitals.", "spin_orbit_coupling": "Only degenerate radicals' first-order lowering is counted, from their PBE0 orbitals, or for a free atom from the DFT code's built-in PBE atom."}, "check_against_measurements": "This reaction counts as unchecked, as the check had too few cases like it. On 30 measured transition metals' bond enthalpies (nearly all to F, Cl or methyl, and none of them to Zr or Hf), ωB97M-V is off by a mean of 18 kJ/mol (4.8%), and passes the marks that were set beforehand.", "check_of_the_search": "Of 139 random reactions that were searched again, with 2.5 times the effort and other random starts, 0 of 263 species and 2 of 32 saddles came out over 4 kJ/mol lower. The largest fall in a barrier was 41 kJ/mol (13%). The reaction enthalpies moved by a mean of 0.1 kJ/mol (0.04%). That leaves out 1 whose repeat hadn't ended.", "products_less_reactants": {"enthalpy_at_298_K_kJ_per_mol": {"ωB97M-V": 223.0, "PBE0-D3(BJ)": 210.8, "r²SCAN-D4": 210.0, "ωB97M(2)": 239.2, "CCSD(T)": 243.1}, "agreement": "The 5 values agree on its sign. They span 33 kJ/mol, or 15% of ωB97M-V's.", "its_parts_kJ_per_mol": {"ωB97M-V electronic energy": 235.8, "spin–orbit shift": -0.6, "PBE0-D3(BJ) zero-point energy": -17.9, "heating to 298 K": 5.7}, "PBE0-D3(BJ)_entropy_at_298_K_J_per_mol_K": 214, "ωB97M-V_Gibbs_energy_at_1_bar_kJ_per_mol": {"298 K": 159, "500 K": 117, "700 K": 77}, "D3(BJ)_dispersion's_part_of_PBE0's_value_kJ_per_mol": 28.9}, "the_broken_bond_in_PBE0-D3(BJ)": {"ligand": "iPr", "distances_Å": {"Sc–C": 2.221}, "bond_order": 0.68, "relaxed_force_constant_N_per_m": 146, "ligand's_intrinsic_charge_e": -0.37, "ligand's_Bader_charge_e": -0.57, "electronic_energy_to_part_the_unrelaxed_fragments_kJ_per_mol": 284, "their_relaxation_afterwards_kJ_per_mol": {"the rest": -19, "the ligand": -41}}, "ceilings_on_the_rate": {"method": "A rough ceiling, as no path was searched: the equilibrium constant, times the rate at which the two products would rejoin if every collision of hard spheres 5 Å across did so, and at most kT/h. A barrier to rejoining, a change of spin or the need to line up makes the real rate lower, perhaps by powers of ten. It's the forward rate alone, in the high-pressure limit, so a small molecule at a reactor's pressure can be far slower, and a surface far faster. The rates aren't checked against measurements, and an error of 10 kJ/mol changes one 8-fold at 300 °C. The methods share their entropies, whose error can be tenfold too, and isn't in the spread.", "200 °C": {"log10_of_the_rate_per_s": {"ωB97M-V": -3.8, "PBE0-D3(BJ)": -2.4, "r²SCAN-D4": -2.3, "ωB97M(2)": -5.5, "CCSD(T)": -6.0}, "spread_across_methods_in_powers_of_ten": 3.7, "in_ωB97M-V": {"set_by": "the products' parting", "ΔH_kJ_per_mol": 222, "log10_of_the_prefactor_of_exp(−ΔH/RT)_per_s": 20.8}}, "300 °C": {"log10_of_the_rate_per_s": {"ωB97M-V": 0.4, "PBE0-D3(BJ)": 1.5, "r²SCAN-D4": 1.6, "ωB97M(2)": -1.0, "CCSD(T)": -1.4}, "spread_across_methods_in_powers_of_ten": 3.0, "in_ωB97M-V": {"set_by": "the products' parting", "ΔH_kJ_per_mol": 222, "log10_of_the_prefactor_of_exp(−ΔH/RT)_per_s": 20.6}}, "400 °C": {"log10_of_the_rate_per_s": {"ωB97M-V": 3.3, "PBE0-D3(BJ)": 4.3, "r²SCAN-D4": 4.4, "ωB97M(2)": 2.1, "CCSD(T)": 1.8}, "spread_across_methods_in_powers_of_ten": 2.6, "in_ωB97M-V": {"set_by": "the products' parting", "ΔH_kJ_per_mol": 221, "log10_of_the_prefactor_of_exp(−ΔH/RT)_per_s": 20.5}}}, "species": [{"species": "ScCp2(iPr)", "name": "bis(cyclopentadienyl)(isopropyl)scandium", "formula": "C13H17Sc", "spin": "singlet", "starts_relaxed": {"by the learned potential": 32, "by DFT, until clearly higher": 1}, "in_PBE0-D3(BJ)": {"bonds_to_the_centre": [{"ligand": "Cp", "count": 1, "binds": "by 5 of its 5 possible donor atoms", "distances_Å": {"Sc–C": [2.455, 2.469, 2.47, 2.479, 2.481]}, "sum_of_those_bonds'_orders": 1.02, "ligand's_intrinsic_charge_e": -0.43}, {"ligand": "Cp", "count": 1, "binds": "by 5 of its 5 possible donor atoms", "distances_Å": {"Sc–C": [2.469, 2.474, 2.479, 2.485, 2.491]}, "sum_of_those_bonds'_orders": 1.0, "ligand's_intrinsic_charge_e": -0.44}, {"ligand": "iPr", "count": 1, "distances_Å": {"Sc–C": 2.221}, "bond_order": 0.68, "relaxed_force_constant_N_per_m": 146, "ligand's_intrinsic_charge_e": -0.37}], "angles_degrees": {"C–Sc–Cp": [111, 112], "Cp–Sc–Cp": [136]}, "centre's_charge_e": {"intrinsic": 1.24, "Bader": 1.78}, "dipole_moment_D": 0.86, "highest_filled_level_eV": -5.55, "orbital_gap_eV": 4.43, "zero_point_energy_kJ_per_mol": 683.9, "entropy_at_298_K_J_per_mol_K": 495, "strongest_harmonic_infrared_bands_[cm⁻¹,km/mol]": [[804, 329], [808, 61], [1042, 63], [2663, 115], [2986, 124]], "atoms_Å": "Sc 0.000 0.000 0.000; C -2.285 -0.305 0.886; C -2.321 0.865 0.106; C -1.504 1.832 0.733; C -0.961 1.257 1.895; C -1.438 -0.068 1.989; H -2.805 -1.226 0.673; H -2.882 1.003 -0.807; H -1.320 2.833 0.375; H -0.283 1.740 2.582; H -1.207 -0.772 2.774; C 0.089 -2.472 0.047; C -0.527 -2.109 -1.169; C 0.434 -1.450 -1.963; C 1.642 -1.405 -1.238; C 1.428 -2.034 0.003; H -0.384 -2.991 0.867; H -1.551 -2.308 -1.447; H 0.277 -1.060 -2.959; H 2.566 -0.960 -1.571; H 2.161 -2.150 0.788; C 1.876 2.614 0.954; C 1.674 1.459 -0.006; C 1.110 1.876 -1.353; H 2.626 3.335 0.599; H 0.954 3.178 1.122; H 2.216 2.263 1.932; H 2.625 0.943 -0.150; H 0.844 2.935 -1.385; H 1.757 1.655 -2.204; H 0.137 1.377 -1.645"}}, {"species": "ScCp2", "name": "bis(cyclopentadienyl)scandium", "formula": "C10H10Sc", "spin": "doublet", "⟨S²⟩_in_ωB97M-V": 0.751, "starts_relaxed": {"by the learned potential": 32, "by DFT, until clearly higher": 2}, "in_PBE0-D3(BJ)": {"bonds_to_the_centre": [{"ligand": "Cp", "count": 2, "binds": "by 5 of its 5 possible donor atoms", "distances_Å": {"Sc–C": [2.399, 2.401, 2.453, 2.457, 2.49]}, "sum_of_those_bonds'_orders": 1.05, "ligand's_intrinsic_charge_e": -0.58}], "angles_degrees": {"Cp–Sc–Cp": [179]}, "centre's_charge_e": {"intrinsic": 1.16, "Bader": 1.52}, "centre's_intrinsic_spin_population": 0.86, "dipole_moment_D": 0.36, "highest_filled_level_eV": -3.63, "orbital_gap_eV": 2.68, "zero_point_energy_kJ_per_mol": 435.0, "entropy_at_298_K_J_per_mol_K": 422, "strongest_harmonic_infrared_bands_[cm⁻¹,km/mol]": [[394, 21], [748, 80], [790, 176], [1004, 65], [1029, 53]], "atoms_Å": "Sc 0.000 0.000 0.000; C -1.691 0.811 1.496; C -2.271 -0.244 0.739; C -1.635 -1.451 1.122; C -0.672 -1.145 2.106; C -0.701 0.245 2.338; H -1.988 1.849 1.474; H -3.087 -0.151 0.038; H -1.858 -2.436 0.740; H -0.018 -1.855 2.593; H -0.088 0.781 3.047; C 0.988 1.532 -1.558; C 2.082 0.999 -0.831; C 2.183 -0.373 -1.136; C 1.160 -0.701 -2.049; C 0.415 0.475 -2.316; H 0.682 2.568 -1.576; H 2.735 1.550 -0.170; H 2.915 -1.058 -0.733; H 0.986 -1.676 -2.480; H -0.405 0.562 -3.012"}}, {"species": "iPr", "name": "isopropyl radical", "formula": "C3H7", "smiles": "C[CH]C", "spin": "doublet", "⟨S²⟩_in_ωB97M-V": 0.754}], "run_times": ["search over shapes, conformers and spins, with the learned potential OrbMol-v2, 3 runs (10 to 31 atoms): 12 to 329 s each on 4 vCPUs (AMD EPYC, Intel Xeon).", "PBE0-D3(BJ) relaxations and vibrations, in the DFT code (31 atoms): 304 s on 16 vCPUs (AMD EPYC).", "single points in four functionals, with PBE0's charges and bond orders, in the DFT code (31 atoms): 218 s on 16 vCPUs (AMD EPYC).", "PBE0-D3(BJ) relaxations and vibrations, in the DFT code (21 atoms): 555 s on 8 vCPUs (AMD EPYC).", "single points in four functionals, with PBE0's charges and bond orders, in the DFT code (21 atoms): 391 s on 8 vCPUs (AMD EPYC).", "PBE0-D3(BJ) relaxations and vibrations, in the DFT code (10 atoms): 15 s on 4 vCPUs (AMD EPYC).", "single points in four functionals, with PBE0's charges and bond orders, in the DFT code (10 atoms): 28 s on 4 vCPUs (AMD EPYC).", "CCSD(T) in a triple-zeta basis, and MP2 in a quadruple-zeta one, in the DFT code, 2 runs (21 to 31 atoms): 83 to 139 s each on one H200.", "CCSD(T) in a triple-zeta basis, and MP2 in a quadruple-zeta one, in the DFT code (10 atoms): 24 s on 8 vCPUs (AMD EPYC).", "PBE0-D3(BJ) single points of the two unrelaxed fragments, in the DFT code (21 atoms): 27 s on 8 vCPUs (AMD EPYC)."]}